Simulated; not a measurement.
{"formula": "Na2MgGeO4", "space_group": "Pc", "property": "Seebeck coefficient against doping and temperature", "of": {"carriers": "electrons"}, "method": {"name": "Boltzmann equation at a constant relaxation time, on r²SCAN's bands with spin–orbit coupling", "program": "The DFT code and BoltzTraP2 26.3.1", "known_error": "In our only tests with gaps over 1 eV in r²SCAN, on three oxides and TiCoSb, whose gaps reach 2.2 eV, it fell short of all 14 measured coefficients, typically by a third."}, "notes": ["BoltzTraP2 interpolated the bands from 169 k-points that symmetry leaves distinct, and misses further points near the edges by about 1 meV.", "Each mass is that of one parabolic band with as many electrons and the same conductivity or Seebeck coefficient.", "The values without an axis are for grains of all orientations side by side. In so low a symmetry the axes are the conductivity's principal ones, which are found anew at each doping and temperature.", "While one sign of carrier conducts, the coefficient depends on how the relaxation time changes with energy, and not on its length. The second set of values has scattering in proportion to the density of states, which in doped crystals missed measurements by more, nearly always falling short, and sometimes had the wrong sign.", "The highest power factor is sought among the dopings of 10¹⁷ to 10²¹ per cm³ that give the coefficient the carriers' own sign, and leave the Fermi level within 0.5 eV of the gap.", "Doping only moves the Fermi level in the static crystal's bands, which is crude at 10²¹ per cm³. Phonon drag and polarons are left out, and whether the crystal can be so doped or so heated isn't calculated.", "The remaining notes are on the crystal's structure and ground state.", "The gap in r²SCAN is typically 20 to 30% too narrow, by our tests."], "caution": "Some of these results are doubtful; see the notes after them.", "structure": {"cell": {"a": 5.33, "b": 5.625, "c": 8.89, "beta": 126.78}, "sites": [["Na", "2a", 0, 0.1731, 0], ["Na", "2a", 0.2534, 0.3204, 0.7554], ["Mg", "2a", 0.7367, 0.3165, 0.2499], ["Ge", "2a", 0.4853, 0.1833, 0.5027], ["O", "2a", 0.1305, 0.2072, 0.4749], ["O", "2a", 0.4243, 0.2938, 0.2982], ["O", "2a", 0.5942, 0.1187, 0.031], ["O", "2a", 0.7715, 0.3477, 0.704]], "relaxed_in": "r²SCAN", "starting_structure": "a calculated one from the Materials Cloud three-dimensional crystals database, as copied in the data set Massive Atomic Diversity"}, "values": {"net_doping_per_cm3": [1e+18, 1e+19, 1e+20, 1e+21], "seebeck_coefficient_microvolt_per_K": {"300 K": [-380, -192, -58, null], "600 K": [-470, -276, -108, null], "900 K": [-524, -327, -147, null]}, "seebeck_coefficient_with_scattering_by_density_of_states_microvolt_per_K": {"300 K": [-331, -150, -36, null], "600 K": [-422, -229, -74, null], "900 K": [-474, -279, -106, null]}, "seebeck_coefficient_by_axis_microvolt_per_K": {"best conducting": {"300 K": [-380, -192, -58, null], "600 K": [-470, -275, -108, null], "900 K": [-524, -327, -147, null]}, "second": {"300 K": [-380, -192, -58, null], "600 K": [-470, -275, -108, null], "900 K": [-524, -327, -147, null]}, "third": {"300 K": [-380, -192, -58, null], "600 K": [-470, -276, -108, null], "900 K": [-524, -328, -148, null]}}, "conductivity_over_relaxation_time_1e18_per_ohm_m_s": {"300 K": [0.067, 0.67, 6.3, null], "600 K": [0.065, 0.65, 6.3, null], "900 K": [0.064, 0.63, 6.1, null]}, "conductivity_over_relaxation_time_by_axis_1e18_per_ohm_m_s": {"best conducting": {"300 K": [0.069, 0.68, 6.5, null], "600 K": [0.067, 0.67, 6.4, null], "900 K": [0.065, 0.65, 6.3, null]}, "second": {"300 K": [0.067, 0.66, 6.3, null], "600 K": [0.065, 0.65, 6.2, null], "900 K": [0.063, 0.63, 6.1, null]}, "third": {"300 K": [0.066, 0.65, 6.3, null], "600 K": [0.064, 0.64, 6.2, null], "900 K": [0.063, 0.62, 6.1, null]}}, "fermi_level_above_the_conduction_band_bottom_eV": {"300 K": [-0.05, 0.02, 0.18, null], "600 K": [-0.15, -0.02, 0.17, null], "900 K": [-0.28, -0.09, 0.15, null]}, "conductivity_mass_in_electron_masses": {"300 K": [0.42, 0.42, 0.44, null], "600 K": [0.43, 0.43, 0.45, null], "900 K": [0.44, 0.44, 0.46, null]}, "seebeck_mass_in_electron_masses": {"300 K": [0.41, 0.41, 0.42, null], "600 K": [0.42, 0.42, 0.42, null], "900 K": [0.42, 0.42, 0.43, null]}, "highest_power_factor_over_relaxation_time_1e10_W_per_m_K2_s": {"300 K": 2.7, "600 K": 7.4, "900 K": 13}, "doping_at_that_power_factor_per_cm3": {"300 K": 2e+19, "600 K": 7e+19, "900 K": 1e+20}, "seebeck_coefficient_at_that_power_factor_microvolt_per_K": {"300 K": -129, "600 K": -131, "900 K": -135}, "gap_of_these_bands_eV": 4.04}, "ground_state": {"method": "r²SCAN", "program": "dft", "energy_above_hull_meV_per_atom": 0, "magnetic_order": "none"}, "notes_on_the_results": {"notes": ["The bands have a gap of 4.04 eV, against a gap of 4.04 eV without spin–orbit coupling.", "Within 0.3 eV of their bottom, the conduction bands have minima at Γ (one valley).", "A null Seebeck coefficient at one doping is where the Fermi level would lie over 0.5 eV beyond the gap, which wasn't calculated."]}, "run_times": {"this_property": ["r²SCAN+SOC single point with band energies, 3 runs (16 atoms, 48 k-points): from 24 s (bands at 46 k-points) to 36 s (bands at 100 k-points) on 16 vCPUs (AMD EPYC), summing to 89 s.", "BoltzTraP2, band interpolation and Boltzmann transport (16 atoms, 28 bands, 169 irreducible k-points): 9 s on 4 vCPUs (Intel Xeon).", "BoltzTraP2, band interpolation and search for valleys (16 atoms, 28 bands, 169 irreducible k-points): 3 s on 4 vCPUs (Intel Xeon).", "Together these used 25 vCPU-minutes."]}}